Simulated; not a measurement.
{"formula": "Sr2PtGa2", "space_group": "C2/m", "property": "orbital make-up of the electronic states", "method": {"name": "r²SCAN, with Löwdin's projections of the states", "program": "our DFT code", "known_error": "In our tests on 61 crystals, our DFT code and VASP agreed within 0.05 eV on a centre and 1 point on a share nine times in ten, but another choice of orbitals often changes a share by 10 to 60% of itself, and typically moves a centre by 0.1 eV, or by 0.3 for an early metal's d and 0.7 for a metal's p."}, "notes": ["Our DFT code projects the states on free atoms' orbitals, made orthogonal by Löwdin's method, and our own script averages over energy, so counts and shares are approximate.", "A shell's centre is the mean energy of the middle 80% of its filled states, over all its element's atoms, and its marks are the means around their 10% and 90% points. Its count includes its share of the bonds, so a formally empty shell has one too.", "Energies are from the Fermi level, and states are counted down to −12 eV, or −17 for Ga 4s and Ga 4p. A shell may have gaps between its marks, so its centre is a mean and needn't be a level. Weight in a distant band can pull a mark far out, and the centre too.", "Densities of states are of both spins, and are converged to about 5%, except beside narrow peaks and in dips. Those at the Fermi level are averaged over about 0.1 eV, so beside a steep edge they take in its tail.", "The rest of the states lies in shells that aren't named, such as most elements' outer s, or in no orbital, as between the atoms. Most metals' empty p shells aren't projected on, so their neighbours' counts and shares take in part of that weight.", "The empty d shell of Sr is projected on for the shares, and not for the counts.", "The d shell of Sr is wide enough to take in part of the neighbours' states, so its weight at the Fermi level can be too high.", "These states are calculated without spin–orbit coupling, which would split Pt 5d."], "structure": {"cell": {"a": 11.91, "b": 4.215, "c": 11.726, "beta": 114.39}, "sites": [["Sr", "4i", 0.1024, 0, 0.3874], ["Sr", "4i", 0.2865, 0, 0.8571], ["Pt", "4i", 0.436, 0, 0.1901], ["Ga", "4i", 0.0345, 0, 0.9118], ["Ga", "4i", 0.3936, 0, 0.3871]], "relaxed_in": "r²SCAN", "starting_structure": "a calculated one from the Alexandria database"}, "values": {"filled_shells": {"Pt 5d": {"electrons_per_atom": 9.2, "centre_eV": -3.15, "lower_mark_eV": -4.1, "upper_mark_eV": -2.2}, "Ga 4s": {"electrons_per_atom": 1.5, "centre_eV": -6.1, "lower_mark_eV": -7.9, "upper_mark_eV": -1.9}, "Ga 4p": {"electrons_per_atom": 2.6, "centre_eV": -1.92, "lower_mark_eV": -4.9, "upper_mark_eV": -0.2}}, "states_at_the_fermi_level_per_eV_per_atom": 0.62, "mean_states_per_eV_per_atom_in_ranges_from_the_fermi_level": {"−1.5 to 0 eV": 0.53, "−0.3 to 0 eV": 0.7, "0 to 0.3 eV": 0.61, "0 to 1.5 eV": 0.56}, "shares_at_the_fermi_level_percent": {"Ga 4p": 54, "Sr 4d": 28, "Pt 5d": 9, "Ga 4s": 2, "the rest": 8}, "states_at_the_fermi_level_per_eV_per_atom_of_its_element": {"Sr 4d": 0.43, "Pt 5d": 0.27, "Ga 4s": 0.037, "Ga 4p": 0.84}}, "ground_state": {"method": "r²SCAN", "program": "our DFT code", "energy_above_hull_meV_per_atom": 55, "magnetic_order": "none"}, "notes_on_the_results": {"notes": ["Within 1.5 eV of the Fermi level the density of states, per eV and atom and averaged over about 0.1 eV, is highest (0.76) at −0.10 eV. Within 1.5 eV of the Fermi level it is lowest (0.35) at −1.15 eV."]}, "run_times": {"this_property": ["Our DFT code, r²SCAN single point with density of states, 2 runs (10 atoms, 9×9×9 k-mesh, 17×17×17 k-mesh for the density of states): 2.5 to 3.1 min each on 16 vCPUs (AMD EPYC).", "Of these, the runs added for the analysis of the shells (methods run: r²SCAN) used 50 vCPU-minutes.", "Of these, the runs added for the analysis of the Fermi level (methods run: r²SCAN) used 40 vCPU-minutes.", "A calculation may also rest on runs that weren't added for it."]}}